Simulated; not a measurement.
{"formula": "Ba2Pd4PtSn3", "space_group": "P-4m2", "property": "plasma frequency and Fermi velocity", "method": {"name": "r²SCAN", "program": "The DFT code and BoltzTraP2 26.3.1", "known_error": "In our tests on 28 metals, its plasma frequencies missed the measured ones by 13% in the median and were mostly too high, most of all in the magnets Fe and FeSn, at 1.7 and 2.6 times the measured."}, "notes": ["BoltzTraP2 interpolated the bands from 98 irreducible k-points. The sums over the Fermi surface are at 300 K, without spin–orbit coupling. The plasma frequency is Drude's, unscreened. All electrons are taken to have one mean free path λ, which isn't calculated. Correlations that make electrons heavier are left out."], "values": {"plasma_frequency_eV": 4.32, "rms_fermi_velocity_1e5_m_per_s": 5.36, "resistivity_times_mean_free_path_1e-16_ohm_m2": 14.6, "lowest_plasma_frequency_eV": 2.61, "highest_plasma_frequency_eV": 4.96, "resistivity_times_mean_free_path_along_best_axis_1e-16_ohm_m2": 11.5, "resistivity_times_mean_free_path_along_worst_axis_1e-16_ohm_m2": 33.0}, "structure": {"cell": {"a": 4.624, "c": 11.029}, "sites": [["Ba", "2g", 0, 0.5, 0.2603], ["Pd", "1a", 0, 0, 0], ["Pd", "1b", 0.5, 0.5, 0], ["Pd", "2g", 0, 0.5, 0.634], ["Pt", "1c", 0.5, 0.5, 0.5], ["Sn", "1d", 0, 0, 0.5], ["Sn", "2g", 0, 0.5, 0.879]], "relaxed_in": "r²SCAN", "starting_structure": "a calculated one from the Alexandria database"}, "ground_state": {"method": "r²SCAN", "program": "dft", "energy_above_hull_meV_per_atom": 96, "magnetic_order": "none"}, "notes_on_the_results": {"notes": ["The plasma frequency is 4.96 eV in the ab plane and 2.61 along c, with a root mean square of 4.32. On their own k-mesh, these sums have 0.59 states per eV and atom at the Fermi level.", "The resistivity times λ is 11.5 × 10⁻¹⁶ Ω m² in the ab plane and 33.0 along c, with a harmonic mean of 14.6."]}, "run_times": {"this_property": ["r²SCAN single point with band energies (10 atoms, 196 k-points, bands at 40 k-points): 63 s on 4 vCPUs (Intel Xeon).", "r²SCAN single point with band energies, 2 runs (10 atoms, 196 k-points): 10 s (bands at 98 k-points) and 84 s (bands at 320 k-points) on 16 vCPUs.", "BoltzTraP2, band interpolation and Boltzmann transport, 2 runs (10 atoms, 8 bands): 5 s (40 irreducible k-points) and 5 s (98 irreducible k-points) on 4 vCPUs.", "Together these used 30 vCPU-minutes."]}}